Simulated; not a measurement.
{"formula": "YRuIrGa2", "space_group": "I-4m2", "property": "Mössbauer parameters", "of": {"nucleus": "193Ir"}, "method": {"name": "r²SCAN", "program": "dft", "known_error": "These runs use's own PAW data, which differ from the ground state's."}, "notes": ["Spin–orbit coupling is left out, which can move the gradients at and beside Ir. In our tests it moved some heavy elements' by next to nothing, and Bi's in Bi₂Se₃ by over half."], "values": {"sites": {"Ir": {"isomer_shift_mm_per_s": -0.14, "quadrupole_splitting_mm_per_s": 4.12, "Vzz_1e21_V_per_m2": 26.7, "asymmetry": 0, "Vzz_axis": "along c"}}}, "structure": {"cell": {"a": 4.332, "c": 9.5}, "sites": [["Y", "2a", 0, 0, 0], ["Ru", "2c", 0, 0.5, 0.25], ["Ir", "2d", 0, 0.5, 0.75], ["Ga", "4e", 0, 0, 0.3683]], "relaxed_in": "r²SCAN", "starting_structure": "a calculated one from the Alexandria database"}, "ground_state": {"method": "r²SCAN", "program": "dft", "energy_above_hull_meV_per_atom": 59, "magnetic_order": "none"}, "notes_on_the_results": {"notes": ["The parameters are for atoms at rest. Velocities are for the γ ray of 73 keV. The splitting has the sign of eQVzz, for the ground level's tabulated quadrupole moment Q of +751 mb (Stone, IAEA, INDC(NDS)-0833, 2021).", "By Löwdin's projections in the DFT code, Ir's d orbitals hold 8.14 electrons, and dxy + dx²−y² − (dxz + dyz)/2 − dz² is −0.18, with z along the axis of Vzz. These counts move charge from anions to cations, so they compare only between sites with like neighbours, and to about 0.03 electron. A positive imbalance makes Vzz more positive, but uneven p orbitals, which aren't counted, often outweigh it.", "The isomer shift is against Ir metal, from the density at the nucleus by a straight line that is fitted to the measured shifts of 7 sites. So few sites make the known error itself unsure, and five of them are complex ions, which we calculated in salts of our own choice."]}, "run_times": {"this_property": ["r²SCAN single point with electric field gradients (5 atoms, 4,500 k-points): 27 s on 4 vCPUs (Intel Xeon).", "r²SCAN single point with electric field gradients on a coarser k-mesh as a check (5 atoms, 2,025 k-points): 31 s on 4 vCPUs (Intel Xeon).", "r²SCAN single point (5 atoms, 972 k-points): 35 s on 4 vCPUs (Intel Xeon).", "Together these used 6.2 vCPU-minutes."]}}